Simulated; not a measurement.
{"fragment": "Ru(cyclo[CCHCHCHCH])(C2H5)(CO)2", "formula": "RuC9H9O2", "face": "Ru(0001)", "about": "Part of a network of reactions for the thermal atomic layer deposition of Ru on itself. The slab was cut from the crystal at rev-vdW-DF2's lattice (a = 2.711, c = 4.276 Å), and is 6.4 Å thick, with its lowest 50% of atoms held. In rev-vdW-DF2's tests of this slab with Cl, CO and an adatom, a finer k-mesh than the energies' moved an energy of adsorption by up to 0.01 eV (0.5%), a wider cell (where the site was the same) by 0.01 eV (0.6%), and more held layers by 0.07 eV (3.3%), where the percentages are of those energies' mean size.", "method": "Plane-wave PAW DFT. rev-vdW-DF2 made the structures and vibrations, from starts that learned potentials proposed, and r²SCAN+rVV10, optB88-vdW and RPBE are single points on those structures. optB88-vdW is close kin to rev-vdW-DF2, so their agreement shows little, and RPBE has no dispersion, so it binds large fragments too weakly. A star marks what is adsorbed. Each fragment is alone in its cell on a clean face, where a film that grows is crowded and rough. Energies are electronic, with no zero-point energy unless they say so. The slab is Ru100, with its lowest 50 atoms held, in a cell of 1.59 nm² by 25 Å, with a dipole correction. Its k-mesh is 2×2 shifted for structures and 3×3 shifted for energies, which are extrapolated from a Gaussian smearing of 0.2 eV. Each energy had a search for lower electronic states. rev-vdW-DF2's also tested for a magnet, and the other methods have spin only where it found one. Free molecules and solids were relaxed in rev-vdW-DF2 too, in cells and meshes of their own, and each method has one cutoff for them and the slab. Atoms count as bonded within 1.22 times the sum of their covalent radii plus 0.1 Å, and hollows of different stacking aren't told apart. Wavenumbers are with the slab held still, so by the reduced mass the stretch of a bond to one of its atoms is too low, by up to about half where that atom is much the lighter.", "search": "The learned potential PET-MAD relaxed 64 starts, which were made by docking it at random sites. It then tried 32 changes to the lowest. Another learned potential relaxed 96 more starts. DFT relaxed 4 of the proposed structures.", "known_errors": ["Against 9 binding energies of H, O and small molecules on Ru, Rh and Ir, derived from measurements, the mean absolute error was 0.33 eV (29% of the mean size) in rev-vdW-DF2, 0.49 (43%) in r²SCAN+rVV10, 0.33 (29%) in optB88-vdW and 0.29 (25%) in RPBE. In rev-vdW-DF2, all of them were too strong. RPBE's error is mostly that of NH₃ and two alkanes, which it binds too weakly or not at all. In rev-vdW-DF2, 7 differences between them of over 0.2 eV (0.61 on average) were 25% off, and 100% had the right sign. So rev-vdW-DF2 missed our pass mark (0.2 eV and 25%, with differences under 50% off and 85% right in sign). Trends between faces are barely tested. No measured case had a halogen, a precursor or a large ligand, or was on Mo or a compound.", "In all 26 whole reactions that were checked against tabulated enthalpies (of metal halides, carbonyls and RuO₄), all four methods put the way from the gaseous precursor to the film too far uphill, by a mean 1.6 to 1.9 eV a molecule (47% to 57% of the mean size). Their spread doesn't show this error, and how it's shared among the steps is unknown.", "A random 75 early fragments were searched again, about three times as hard and from another seed. In rev-vdW-DF2 that found a state over 0.1 eV lower (3% of a mean formation energy) in 6 of them, by at most 0.8 eV. The larger ones among them had had about 50 to 65 starts on PET-MAD, where later ones have 112."], "first_starts_that_became_something_else_on_PET-MAD": {"Ru(cyclo[CCHCHCHCH])(C2H5)(CO)* + CO*": 5, "Ru(EtCp)(CO)2*": 1, "Ru(cyclo[C(CO)CHCHCHCH])(C2H5)(CO)*": 1, "Ru(cyclo[CCHCHCHCH])(CO)2* + C2H5*": 1, "others": 1}, "formation_energy_eV": {"reaction": "Ru(solid) + 9 CH4(g) + 2 H2O(g) → Ru(cyclo[CCHCHCHCH])(C2H5)(CO)2* + 15.5 H2(g)", "rev-vdW-DF2": 7.39, "r²SCAN+rVV10": 8.2, "optB88-vdW": 7.41, "RPBE": 11.11, "range": "3.72 eV, 44% of their mean size (0.81 eV without RPBE)", "signs": "agree"}, "in_rev-vdW-DF2": {"bonded": "Ru to 3 Ru; C to 1 Ru (×5); C to 3 Ru", "bonds_to_the_slab_Å": {"Ru1–Ru(s)": [2.64, 2.66, 2.71], "C9–Ru(s)": [2.21], "C10–Ru(s)": [2.16], "C14–Ru(s)": [2.17], "C16–Ru(s)": [2.48], "C18–Ru(s)": [2.1], "C20–Ru(s)": [2.02, 2.07, 2.16]}, "own_bonds_Å": {"Ru1–C2": 2.1, "Ru1–C5": 2.35, "C2–C5": 1.49, "Ru1–H6": 1.88, "C5–H6": 1.2, "Ru1–C9": 1.99, "C9–C10": 1.48, "C10–C12": 1.45, "C12–C14": 1.44, "C9–C16": 1.46, "C14–C16": 1.45, "Ru1–C18": 1.98, "C18–O19": 1.19, "Ru1–O21": 2.33, "C20–O21": 1.24}, "bader_charge_e": -0.91, "bader_charges_e": {"Ru1": 0.69, "C2": -0.12, "C5": -0.04, "C9": -0.24, "C10": -0.13, "C12": -0.14, "C14": -0.13, "C16": -0.14, "C18": 0.74, "O19": -1.11, "C20": 0.42, "O21": -1.08}, "work_function_eV": {"clean": 5.29, "with_it": 4.67}, "d_band_centre_of_the_bonded_atoms_when_clean_eV": -1.46, "largest_move_of_a_slab_atom_Å": 0.12, "wavenumbers_cm-1": "58 66 81 99 113 134 157 171 184 192 240 257 268 272 278 305 360 373 387 403 408 419 430 471 499 585 608 730 730 742 752 766 827 843 854 903 958 967 1015 1025 1042 1048 1113 1114 1223 1266 1300 1303 1327 1396 1427 1460 1574 1746 2082 2973 2987 3029 3041 3049 3064 3087 3107", "poses_and_their_eV_above_it_on_the_structures_mesh": [["Ru to 3 Ru; C to 1 Ru (×5); C to 3 Ru", 0.0], ["Ru to 3 Ru; C to 1 Ru (×5); C to 2 Ru; O to 1 Ru; C to 3 Ru", 0.09], ["Ru to 3 Ru; C to 1 Ru (×4); C to 3 Ru (×2); O to 1 Ru", 0.19]], "structure_Å": "Ru1 0.00 0.00 2.23; C2 -0.11 -0.06 4.32; H3 -1.00 0.46 4.68; H4 0.02 -1.05 4.76; C5 1.12 0.77 4.15; H6 1.42 0.96 3.01; H7 1.02 1.81 4.49; H8 2.04 0.30 4.52; C9 1.04 -1.70 2.13; C10 0.48 -3.07 2.12; H11 -0.45 -3.32 2.63; C12 1.60 -4.00 2.11; H13 1.52 -5.06 2.40; C14 2.83 -3.26 2.18; H15 3.76 -3.65 2.59; C16 2.49 -1.84 2.15; H17 3.19 -1.06 2.46; C18 -1.70 -1.00 2.16; O19 -2.55 -1.46 2.86; C20 -1.20 2.26 1.38; O21 -1.22 1.95 2.58; Ru(s) -1.32 -0.92 0.11; Ru(s) 1.44 -0.89 0.11; Ru(s) 0.13 1.43 0.02; Ru(s) 0.09 -3.27 0.01; Ru(s) 2.85 -3.30 0.01; Ru(s) -2.69 1.44 0.05; Ru(s) -1.26 3.82 0.09"}, "notes_on_the_results": {"doubts": ["It has a ligand that touches its Ru only by another atom than the usual C, which is 2.70 Å away.", "It has a ring that lies on the slab, and holds its Ru by only one carbon, so it's well on the way to splitting."]}, "run_times": ["a search for a fragment's poses with the learned potential PET-MAD (121 atoms): 598 s on 16 vCPUs (AMD EPYC).", "relaxations with a learned potential, and not DFT (121 atoms): 25 s on one shared H100.", "rev-vdW-DF2 relaxation of a slab, 5 runs (100 to 121 atoms): 82 to 735 s each on 16 vCPUs (AMD EPYC).", "rev-vdW-DF2 single point on a slab, with a search for lower electronic states, 4 runs (100 to 121 atoms): 47 to 1,217 s each on 16 vCPUs (AMD EPYC).", "r²SCAN+rVV10 single point on a slab, with a search for lower electronic states, 2 runs (100 to 121 atoms): 266 to 426 s each on 16 vCPUs (AMD EPYC).", "optB88-vdW single point on a slab, with a search for lower electronic states, 2 runs (100 to 121 atoms): 78 to 102 s each on 16 vCPUs (AMD EPYC).", "RPBE single point on a slab, with a search for lower electronic states, 2 runs (100 to 121 atoms): 54 to 80 s each on 16 vCPUs (AMD EPYC).", "rev-vdW-DF2 force constants of an adsorbate by finite differences in the DFT code, 4 runs (121 atoms): 977 to 1,133 s each on 16 vCPUs (AMD EPYC)."]}